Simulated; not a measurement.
{"formula": "Cs2TlVI6", "space_group": "C2/m", "property": "orbital make-up of the electronic states", "method": {"name": "r²SCAN+U+rVV10 (U = 1 eV on V), with Löwdin's projections of the states", "program": "our DFT code", "known_error": "In our tests on eleven compounds of Cr to Ni, VASP's U, which acts on other orbitals than our DFT code's, gave the d states 1 to 9 points more of the valence edge, in one made the lowest empty state another band's, and moved the d states' centre up by up to 0.4 eV and the anion's p down by up to 0.6 in the five where those were compared, while another choice of orbitals often changes a share by 10 to 60% of itself."}, "notes": ["Our DFT code projects the states on free atoms' orbitals, made orthogonal by Löwdin's method, and our own script averages over energy, so counts and shares are approximate.", "A shell's centre is the mean energy of the middle 80% of its filled states, over all its element's atoms, and its marks are the means around their 10% and 90% points. Its count includes its share of the bonds, so a formally empty shell has one too.", "Energies are from the valence-band top, and states are counted down to −17 eV. A shell may have gaps between its marks, so its centre is a mean and needn't be a level. Weight in a distant band can pull a mark far out, and the centre too.", "The U lowers the filled states of the shell that it acts on and raises the empty ones, so these figures depend on its size.", "The shares of the highest filled and the lowest empty state are means over any states that are degenerate with them. Those within 0.3 eV can differ, since a flatter band nearby can outweigh that state.", "The rest of the states lies in shells that aren't named, such as most elements' outer s, or in no orbital, as between the atoms. Most metals' empty p shells aren't projected on, so their neighbours' counts and shares take in part of that weight.", "The empty d shell of Cs isn't projected on, so the other atoms' shares take in part of that weight.", "These states are calculated without spin–orbit coupling, which would split Cs 5p, I 5p and Tl 6p.", "The remaining notes are on the crystal's structure and ground state.", "In our tests on five chlorides and bromides, the gap in r²SCAN with a U was up to 1.5 eV too narrow.", "With spin–orbit coupling a gap in r²SCAN+U+rVV10 is usually too narrow, so it needn't be nearer the real one than the gap without.", "r²SCAN+U+rVV10 can choose the wrong magnetic order, or give one to a crystal that really has none.", "With a U, an order of the d orbitals can distort a crystal far more than it really does."], "caution": "The crystal's structure or ground state is in some doubt; see the notes after the results.", "values": {"filled_shells": {"Cs 5p": {"electrons_per_atom": 6.0, "centre_eV": -7.51, "lower_mark_eV": -7.5, "upper_mark_eV": -7.5}, "Tl 6s": {"electrons_per_atom": 1.9, "centre_eV": -3.89, "lower_mark_eV": -5.3, "upper_mark_eV": -0.2}, "Tl 6p": {"electrons_per_atom": 1.1, "centre_eV": null, "lower_mark_eV": null, "upper_mark_eV": -0.9}, "V 3d": {"electrons_per_atom": 3.5, "centre_eV": -1.6, "lower_mark_eV": -2.8, "upper_mark_eV": -0.4}, "I 5p": {"electrons_per_atom": 5.5, "centre_eV": -1.38, "lower_mark_eV": -2.9, "upper_mark_eV": -0.3}}, "shares_within_0.3_eV_of_the_valence_band_top_percent": {"I 5p": 85, "Tl 6s": 9, "V 3d": 4, "the rest": 2}, "shares_within_0.3_eV_of_the_conduction_band_bottom_percent": {"V 3d": 85, "I 5p": 12, "the rest": 2}, "shares_of_the_highest_filled_state_percent": {"I 5p": 88, "Tl 6s": 9, "V 3d": 1, "the rest": 2}, "shares_of_the_lowest_empty_state_percent": {"V 3d": 87, "I 5p": 10, "Tl 6p": 1, "the rest": 2}}, "structure": {"cell": {"a": 14.587, "b": 8.345, "c": 8.747, "beta": 125.03}, "sites": [["Cs", "4i", 0.2492, 0, 0.7496], ["Tl", "2a", 0, 0, 0], ["V", "2d", 0, 0.5, 0.5], ["I", "4i", 0.2727, 0, 0.2133], ["I", "8j", 0.0334, 0.2642, 0.311]], "relaxed_in": "r²SCAN+U+rVV10 (U = 1 eV on V)", "starting_structure": "a calculated one from the Alexandria database"}, "ground_state": {"method": "r²SCAN+U+rVV10", "program": "our DFT code", "energy_above_hull_meV_per_atom": 38, "magnetic_order": "antiferromagnetic"}, "notes_on_the_results": {"notes": ["Part of Tl 6p lies far down, among the s bands, which pull its lower mark down to −11.7 eV, and can pull its centre too, which comes out at −4.23 eV, so neither is given as a value.", "The highest energy at which Cs 5p holds most of the states is −7.44 eV, and the next band begins 2.00 eV above that.", "The remaining notes are on the crystal's structure and ground state.", "The crystal's relaxation began in space group Fm-3m with 10 atoms in the primitive cell, and didn't keep that symmetry.", "The electrons with a U may settle in several states, and this is the lowest that a search found in this cell.", "The ground state's band edges weren't searched for again with spin–orbit coupling, so its gap with that may be too wide."]}, "run_times": {"this_property": ["Our DFT code, r²SCAN+U+rVV10 single point with density of states (20 atoms, 48 k-points, 256-point k-mesh for the density of states, spin-polarised): 9.9 min on 16 vCPUs (Intel Xeon)."]}}